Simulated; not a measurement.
{"formula": "Ru2MnAl", "space_group": "Fm-3m", "property": "orbital make-up of the electronic states", "method": {"name": "r²SCAN, with Löwdin's projections of the states", "program": "our DFT code", "known_error": "In our tests on 61 crystals, our DFT code and VASP agreed within 0.05 eV on a centre and 1 point on a share nine times in ten, but another choice of orbitals often changes a share by 10 to 60% of itself, and typically moves a centre by 0.1 eV, or by 0.3 for an early metal's d and 0.7 for a metal's p."}, "notes": ["Our DFT code projects the states on free atoms' orbitals, made orthogonal by Löwdin's method, and our own script averages over energy, so counts and shares are approximate.", "A shell's centre is the mean energy of the middle 80% of its filled states, over all its element's atoms, and its marks are the means around their 10% and 90% points. Its count includes its share of the bonds, so a formally empty shell has one too.", "Energies are from the Fermi level, and states are counted down to −12 eV, or −17 for Al 3p. A shell may have gaps between its marks, so its centre is a mean and needn't be a level. Weight in a distant band can pull a mark far out, and the centre too.", "Densities of states are of both spins, and are converged to about 5%, except beside narrow peaks and in dips. Those at the Fermi level are averaged over about 0.1 eV, so beside a steep edge they take in its tail.", "The rest of the states lies in shells that aren't named, such as most elements' outer s, or in no orbital, as between the atoms. Most metals' empty p shells aren't projected on, so their neighbours' counts and shares take in part of that weight.", "The remaining notes are on the crystal's structure and ground state.", "r²SCAN can give a metal moments that are too large, or that the real one lacks, and can choose the wrong order."], "structure": {"cell": {"a": 5.946}, "sites": [["Ru", "8c", 0.25, 0.25, 0.25], ["Mn", "4a", 0, 0, 0], ["Al", "4b", 0.5, 0.5, 0.5]], "relaxed_in": "r²SCAN", "starting_structure": "a calculated one from the Open Quantum Materials Database"}, "values": {"filled_shells": {"Ru 4d": {"electrons_per_atom": 7.5, "centre_eV": -2.52, "lower_mark_eV": -4.8, "upper_mark_eV": -0.7}, "Mn 3d": {"electrons_per_atom": 5.5, "centre_eV": -2.67, "lower_mark_eV": -4.6, "upper_mark_eV": -1.1}, "Al 3p": {"electrons_per_atom": 2.2, "centre_eV": -3.44, "lower_mark_eV": -5.8, "upper_mark_eV": -0.9}}, "states_at_the_fermi_level_per_eV_per_atom": 0.41, "mean_states_per_eV_per_atom_in_ranges_from_the_fermi_level": {"−1.5 to 0 eV": 1.15, "−0.3 to 0 eV": 0.47, "0 to 0.3 eV": 0.47, "0 to 1.5 eV": 0.48}, "shares_at_the_fermi_level_percent": {"Ru 4d": 69, "Mn 3d": 25, "Al 3p": 3, "the rest": 3}, "states_at_the_fermi_level_per_eV_per_atom_of_its_element": {"Ru 4d": 0.56, "Mn 3d": 0.4, "Al 3p": 0.046}}, "ground_state": {"method": "r²SCAN", "program": "our DFT code", "energy_above_hull_meV_per_atom": 0, "magnetic_order": "antiferromagnetic"}, "notes_on_the_results": {"notes": ["Within 1.5 eV of the Fermi level the density of states, per eV and atom and averaged over about 0.1 eV, is highest (2.05) at −1.40 eV. It stays above half of that from −2.08 to −0.68 eV, which reaches beyond those 1.5 eV. Within 1.5 eV of the Fermi level it is lowest (0.37) at −0.10 eV."]}, "run_times": {"this_property": ["Our DFT code, r²SCAN single point with density of states (8 atoms, 10×10×10 k-mesh, 18×18×18 k-mesh for the density of states, spin-polarised): 35 s on 16 vCPUs (AMD EPYC)."]}}